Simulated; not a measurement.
{"material": "amorphous SiO₂/largely crystalline HfO₂ with an oxide layer of 50% Nb and 50% Sc, at 10.9×10¹⁴ cations/cm²", "family": "thinner and thicker dipole layers between amorphous silica and largely crystalline hafnia", "design": {"dopant": "Nb", "codopant": "Sc", "share": 50, "cations": 12}, "added_cations_1e14_per_cm2": {"Nb": 5.44, "Sc": 5.44}, "method": "Learned potentials made this structure. NEP89 quenched the two films, and PET-MAD relaxed them, and then, with every mass set to 25 u, melted the middle of the stack at 5000 K, held it at 3200 K for 4.5 ps, cooled it to 1400 K in 9 ps and then to 100 K, and relaxed it. r²SCAN at 500 eV (PAW, Γ point, dipole correction) then relaxed it for up to 12 steps, towards 0.12 eV/Å. Atoms tagged 0 stayed where the potentials put them, and those tagged 2 moved as one body. The undoped stacks' and crystalline oxides' values were calculated beforehand in the DFT code, with the same PAW files. A threshold shift is the vacuum step of a blank, which is the same stack with a layer of HfO₂, less this stack's. The blank's layer has as many cations as this one. What HSE06 adds to the blank is taken from a blank with eight. No cell was tested for whether bonds still join the silica to the hafnia.", "check_against_measurements": "At this dose the method failed its check. With La, Al and Y, mean shifts from the blank were 0.37 V off, where predicting no shift gives 0.29, though the three came out in the measured order. From the stack with no layer, which wasn't the check's zero, they were 0.20 V off. The measured values were interpolated or scaled from other doses, and the other elements and quantities are unchecked at this one. No measured shift was compared for Nb. Measured with Sc alone, in other stacks: −0.05 V for a whole film of its oxide, with fixed charge taken out (Adachi et al., ECS Transactions 11(4), 157, 2007).", "limits": "There is no silicon channel, gate metal or fixed charge, and the layer was put at the interface by hand. The potentials have no explicit long-range electrostatics. PET-MAD's energies favour large dipoles more than r²SCAN's do, so it probably exaggerates differences between layers. The slab's free faces can set its gap. The melt's height is fixed by an assumed volume for each oxide, which the added thickness mostly repeats.", "note": "This is one small glass. Its step scatters from glass to glass by 0.6 to 1.2 V, depending on the layer, so only the mean of many is a prediction. A state's shares are as the DFT code divides it among the atoms, and another division would give other shares.", "zero_of_the_shifts": "The blank only adds HfO₂ to HfO₂, which should shift nothing, yet its vacuum step lies 0.41 ± 0.05 V from that of the stack with no layer, for an unknown cause. So the zero of these shifts is unsure by about that much, and those from the blank were mostly more negative than the measured ones. This layer's mean shift is negative from the blank and positive from the stack with no layer, so the calculation doesn't show which way it moves a threshold.", "threshold_shift_of_all_cells_V": {"mean": -0.199, "standard_error": 0.065, "cells": 128, "mean_from_the_stack_with_no_layer": 0.211}, "r2SCAN": {"vacuum_step_hafnia_less_silica_eV": -1.577, "slab_gap_eV": 3.592, "highest_filled_state_shares": {"O": 0.95, "Si": 0.0, "Hf": 0.04, "Sc": 0.0, "Nb": 0.0}, "lowest_empty_state_shares": {"O": 0.33, "Si": 0.0, "Hf": 0.01, "Sc": 0.07, "Nb": 0.58}, "threshold_shift_V": -0.297, "largest_force_left_eV_per_angstrom": 0.05, "dopants": {"Nb": {"effective_coordination_number": 4.46, "oxygen_bond_angstrom": 1.912, "share_of_its_oxygens_on_Si": 0.19, "share_of_its_oxygens_on_Hf": 0.44}, "Sc": {"effective_coordination_number": 4.61, "oxygen_bond_angstrom": 2.062, "share_of_its_oxygens_on_Si": 0.25, "share_of_its_oxygens_on_Hf": 0.46}}, "Si_O_Si_bridges": 45, "oxygens_on_one_Si": 7, "O_O_bonds": 0}, "structure_from_the_learned_potentials": {"cell_angstrom": [10.5, 10.5, 31.0], "elements": "O O O O Si O O Si O Si O Si O O O O O Si Si O O Si Si Si O Si O O O Si O O O Si Si O O O Si O Si O O Si O Si O O Si O O O O O Si O O O O O O Si O Si Si O O O Si O O Si O O Hf O O O O O Hf O Hf Hf O O O Hf Hf O Hf Hf O O Hf Hf O O O O O O O O O Hf O O Hf Hf O O O O O O O Hf O O O Hf Hf Hf O Hf Hf O O O Hf O O O Hf O O O Hf O Hf O Hf O O Sc Nb O O O O O Sc O Nb O Sc O Nb Nb Nb O O O O O O Nb Sc O O O O Sc Sc O O O O O", "tags": "111010101100111010101010011111110101000001110000000000011001110011110001112212122212112122222111111122121221212212112121112111222212211221112122111111111111111111111111111111111111", "positions_angstrom": [[9.078, 6.243, 12.64], [7.671, 8.448, 9.697], [9.472, 2.872, 12.381], [5.884, 2.443, 5.745], [9.855, 2.0, 11.032], [0.564, 1.267, 5.66], [7.061, 2.012, 12.763], [8.22, 1.629, 8.545], [8.686, 6.126, 9.793], [4.228, 5.075, 10.764], [4.979, 0.571, 7.511], [3.121, 4.092, 7.928], [6.957, 10.161, 11.618], [0.654, 9.242, 10.045], [0.789, 9.164, 12.855], [8.508, 2.124, 5.506], [9.19, 8.659, 11.683], [9.2, 8.319, 6.122], [1.541, 8.128, 9.244], [8.0, 7.351, 5.516], [5.678, 1.228, 9.831], [5.835, 0.018, 8.764], [7.586, 8.718, 11.283], [1.862, 1.843, 9.022], [3.276, 1.653, 5.876], [4.419, 7.736, 9.319], [8.559, 2.075, 10.055], [3.398, 4.887, 9.275], [10.464, 4.768, 10.977], [1.245, 5.759, 10.993], [10.291, 4.414, 16.194], [1.113, 6.603, 9.623], [7.012, 6.582, 7.793], [8.987, 5.434, 11.213], [3.934, 6.487, 6.415], [3.013, 8.327, 9.868], [9.583, 1.3, 7.742], [5.411, 6.386, 5.721], [4.66, 1.943, 6.695], [0.157, 7.94, 5.473], [6.974, 6.236, 6.192], [10.018, 0.556, 11.68], [3.12, 1.726, 10.019], [7.952, 3.329, 12.791], [1.915, 0.639, 7.931], [9.534, 1.0, 6.138], [1.792, 3.168, 8.06], [2.84, 7.321, 5.556], [8.152, 7.243, 8.754], [7.395, 0.229, 8.357], [2.162, 9.77, 5.67], [4.149, 7.168, 7.857], [7.429, 4.682, 5.874], [3.195, 5.057, 6.64], [1.643, 8.293, 6.053], [4.7, 1.222, 12.112], [4.93, 6.523, 10.255], [9.048, 9.944, 5.871], [7.467, 2.858, 7.787], [7.689, 4.488, 11.608], [4.902, 3.574, 10.831], [6.158, 0.68, 12.613], [4.41, 3.12, 7.784], [1.981, 0.748, 6.285], [4.56, 2.004, 10.684], [0.65, 2.114, 10.079], [5.338, 9.069, 9.21], [2.674, 5.124, 11.491], [7.337, 3.072, 6.179], [9.196, 7.953, 7.725], [1.437, 8.235, 7.65], [0.031, 9.584, 11.49], [0.749, 5.651, 21.261], [0.444, 0.548, 21.734], [2.214, 0.479, 25.099], [0.462, 6.878, 25.523], [3.677, 7.202, 14.887], [2.218, 9.726, 23.515], [9.18, 0.664, 19.711], [5.715, 9.733, 23.511], [9.214, 0.48, 25.097], [5.715, 7.206, 23.712], [9.175, 9.959, 21.43], [5.714, 0.483, 25.096], [0.002, 5.362, 18.593], [7.499, 8.567, 21.782], [5.714, 1.956, 23.706], [0.457, 6.307, 16.762], [7.466, 8.32, 23.995], [7.465, 4.438, 25.468], [5.714, 5.733, 25.1], [0.466, 3.066, 23.997], [3.966, 4.437, 25.472], [5.517, 2.325, 15.55], [7.403, 7.499, 20.009], [0.506, 1.814, 20.116], [4.277, 7.298, 18.27], [5.751, 3.096, 19.901], [3.94, 5.736, 21.849], [0.54, 3.221, 21.834], [0.465, 4.436, 25.468], [9.215, 7.201, 23.702], [5.976, 0.583, 19.527], [7.468, 6.88, 25.522], [6.023, 6.044, 20.299], [7.466, 3.07, 23.994], [2.215, 7.199, 23.709], [7.517, 3.595, 21.804], [3.964, 8.318, 23.999], [9.445, 4.526, 21.428], [7.465, 9.688, 25.47], [0.463, 9.685, 25.466], [9.323, 3.23, 19.889], [2.215, 1.949, 23.707], [2.186, 7.977, 20.179], [3.776, 0.483, 20.888], [3.963, 6.878, 25.527], [5.608, 4.43, 21.434], [9.216, 1.952, 23.708], [8.886, 9.644, 16.801], [4.023, 3.201, 21.893], [2.395, 4.378, 21.297], [3.964, 3.069, 23.997], [4.02, 7.114, 20.388], [5.976, 9.545, 16.325], [2.086, 9.727, 21.29], [2.214, 5.729, 25.1], [5.714, 4.484, 23.513], [3.964, 1.629, 25.523], [3.966, 9.687, 25.472], [4.2, 1.933, 19.316], [7.464, 1.63, 25.521], [9.212, 9.729, 23.512], [2.328, 2.719, 19.967], [5.595, 10.127, 21.393], [9.216, 4.478, 23.511], [0.465, 1.627, 25.526], [8.84, 6.205, 20.541], [0.283, 7.167, 19.988], [1.323, 10.488, 19.453], [9.214, 5.732, 25.094], [9.247, 8.632, 19.753], [0.466, 8.315, 23.994], [2.217, 4.478, 23.516], [3.634, 10.12, 15.034], [6.644, 6.047, 13.156], [7.863, 8.237, 16.192], [5.459, 5.258, 16.573], [2.362, 5.584, 16.722], [0.517, 7.914, 18.023], [6.423, 7.478, 14.759], [0.694, 7.06, 14.883], [10.192, 9.834, 18.307], [4.237, 0.584, 17.654], [4.934, 0.618, 15.883], [4.233, 8.329, 12.703], [7.49, 1.937, 20.119], [3.974, 3.438, 17.925], [4.802, 8.561, 14.401], [9.768, 3.666, 17.779], [3.896, 5.301, 17.66], [1.176, 6.764, 12.261], [5.952, 10.43, 14.02], [5.564, 8.581, 20.103], [3.141, 5.359, 19.561], [0.308, 8.486, 21.79], [7.041, 8.006, 18.064], [10.199, 7.679, 13.486], [3.164, 6.638, 13.037], [3.935, 8.64, 21.92], [7.423, 0.673, 21.674], [4.813, 5.521, 12.488], [6.845, 7.543, 12.016], [5.271, 9.083, 18.185], [6.679, 3.862, 16.005], [7.952, 3.306, 17.448], [0.22, 2.1, 17.991], [8.857, 6.759, 16.502], [8.841, 8.476, 14.425], [7.524, 4.194, 14.12]]}, "structure_after_r2SCAN": {"cell_angstrom": [10.5, 10.5, 31.0], "elements": "O O O O Si O O Si O Si O Si O O O O O Si Si O O Si Si Si O Si O O O Si O O O Si Si O O O Si O Si O O Si O Si O O Si O O O O O Si O O O O O O Si O Si Si O O O Si O O Si O O Hf O O O O O Hf O Hf Hf O O O Hf Hf O Hf Hf O O Hf Hf O O O O O O O O O Hf O O Hf Hf O O O O O O O Hf O O O Hf Hf Hf O Hf Hf O O O Hf O O O Hf O O O Hf O Hf O Hf O O Sc Nb O O O O O Sc O Nb O Sc O Nb Nb Nb O O O O O O Nb Sc O O O O Sc Sc O O O O O", "tags": "111010101100111010101010011111110101000001110000000000011001110011110001112212122212112122222111111122121221212212112121112111222212211221112122111111111111111111111111111111111111", "positions_angstrom": [[9.021, 6.102, 12.615], [7.644, 8.412, 9.718], [9.477, 2.777, 12.386], [5.884, 2.443, 5.745], [9.855, 1.909, 11.029], [0.564, 1.267, 5.66], [7.081, 1.844, 12.814], [8.22, 1.629, 8.545], [8.655, 6.096, 9.791], [4.195, 5.043, 10.773], [4.979, 0.571, 7.511], [3.121, 4.092, 7.928], [6.885, 10.064, 11.619], [0.593, 9.119, 10.093], [0.689, 9.037, 12.927], [8.508, 2.124, 5.506], [9.12, 8.55, 11.743], [9.2, 8.319, 6.122], [1.521, 8.081, 9.244], [8.0, 7.351, 5.516], [5.682, 1.215, 9.843], [5.835, 0.018, 8.764], [7.525, 8.623, 11.312], [1.862, 1.843, 9.022], [3.276, 1.653, 5.876], [4.401, 7.726, 9.33], [8.558, 2.041, 10.063], [3.392, 4.879, 9.275], [10.43, 4.68, 10.916], [1.208, 5.68, 10.946], [10.226, 3.873, 16.18], [1.11, 6.54, 9.586], [7.012, 6.582, 7.793], [8.949, 5.325, 11.171], [3.934, 6.487, 6.415], [2.987, 8.31, 9.862], [9.583, 1.3, 7.742], [5.411, 6.386, 5.721], [4.66, 1.943, 6.695], [0.157, 7.94, 5.473], [6.974, 6.236, 6.192], [9.982, 0.454, 11.663], [3.119, 1.724, 10.022], [7.938, 3.186, 12.766], [1.915, 0.639, 7.931], [9.534, 1.0, 6.138], [1.792, 3.168, 8.06], [2.84, 7.321, 5.556], [8.152, 7.243, 8.754], [7.395, 0.229, 8.357], [2.162, 9.77, 5.67], [4.149, 7.168, 7.857], [7.429, 4.682, 5.874], [3.195, 5.057, 6.64], [1.643, 8.293, 6.053], [4.69, 1.175, 12.128], [4.89, 6.506, 10.278], [9.048, 9.944, 5.871], [7.467, 2.858, 7.787], [7.67, 4.341, 11.563], [4.888, 3.544, 10.837], [6.108, 0.554, 12.656], [4.41, 3.12, 7.784], [1.981, 0.748, 6.285], [4.558, 1.973, 10.702], [0.648, 2.052, 10.086], [5.316, 9.069, 9.212], [2.618, 5.028, 11.47], [7.337, 3.072, 6.179], [9.196, 7.953, 7.725], [1.437, 8.235, 7.65], [-0.034, 9.464, 11.537], [0.642, 5.009, 21.215], [0.346, -0.085, 21.776], [2.118, -0.199, 25.126], [0.366, 6.2, 25.55], [3.658, 7.044, 14.961], [2.122, 9.048, 23.542], [9.068, 0.09, 19.787], [5.619, 9.055, 23.538], [9.118, -0.198, 25.124], [5.619, 6.528, 23.739], [9.077, 9.335, 21.47], [5.618, -0.195, 25.122], [-0.1, 4.85, 18.552], [7.344, 7.939, 21.77], [5.618, 1.278, 23.732], [0.347, 5.788, 16.691], [7.37, 7.642, 24.022], [7.369, 3.76, 25.495], [5.618, 5.054, 25.127], [0.37, 2.387, 24.024], [3.87, 3.759, 25.498], [5.601, 1.9, 15.725], [7.291, 6.919, 19.982], [0.383, 1.218, 20.168], [4.104, 6.589, 18.292], [5.655, 2.631, 19.863], [3.82, 5.101, 21.882], [0.412, 2.594, 21.882], [0.369, 3.757, 25.495], [9.119, 6.523, 23.729], [5.875, 0.148, 19.757], [7.372, 6.202, 25.549], [5.92, 5.507, 20.392], [7.37, 2.392, 24.021], [2.119, 6.52, 23.736], [7.415, 2.956, 21.83], [3.868, 7.64, 24.026], [9.346, 3.945, 21.459], [7.369, 9.01, 25.497], [0.367, 9.007, 25.492], [9.254, 2.694, 19.899], [2.119, 1.27, 23.734], [2.081, 7.342, 20.204], [3.649, -0.165, 20.96], [3.867, 6.2, 25.554], [5.506, 3.84, 21.46], [9.12, 1.274, 23.734], [8.717, 9.158, 16.901], [3.953, 2.548, 21.886], [2.279, 3.741, 21.342], [3.868, 2.391, 24.024], [3.928, 6.485, 20.412], [5.899, 9.107, 16.313], [1.985, 9.093, 21.312], [2.118, 5.051, 25.127], [5.618, 3.806, 23.54], [3.868, 0.95, 25.55], [3.87, 9.009, 25.499], [4.119, 1.354, 19.459], [7.368, 0.952, 25.547], [9.116, 9.051, 23.539], [2.203, 2.1, 20.039], [5.512, 9.485, 21.426], [9.12, 3.8, 23.538], [0.369, 0.949, 25.553], [8.718, 5.616, 20.554], [0.167, 6.567, 19.962], [1.206, 9.874, 19.503], [9.118, 5.053, 25.121], [9.127, 8.05, 19.751], [0.37, 7.637, 24.021], [2.121, 3.799, 23.543], [3.6, 9.866, 15.088], [6.616, 5.87, 13.1], [7.764, 7.766, 16.173], [5.322, 4.672, 16.685], [2.244, 5.014, 16.678], [0.408, 7.362, 18.014], [6.356, 7.151, 14.729], [0.645, 6.691, 14.851], [10.1, 9.288, 18.335], [4.196, -0.013, 17.809], [4.898, 0.242, 16.064], [4.028, 8.112, 12.703], [7.401, 1.379, 20.259], [3.74, 2.731, 17.916], [4.761, 8.367, 14.331], [9.719, 3.124, 17.786], [3.712, 4.583, 17.684], [1.112, 6.672, 12.222], [5.873, 10.214, 14.015], [5.431, 8.046, 19.989], [3.061, 4.684, 19.599], [0.191, 7.834, 21.81], [6.894, 7.345, 17.99], [10.157, 7.493, 13.512], [3.031, 6.414, 13.144], [3.879, 7.973, 21.936], [7.366, 0.034, 21.784], [4.733, 5.421, 12.502], [6.762, 7.462, 12.05], [5.068, 8.267, 18.036], [6.705, 3.518, 15.991], [7.905, 2.888, 17.45], [0.107, 1.511, 18.029], [8.773, 6.262, 16.376], [8.786, 8.216, 14.48], [7.476, 4.042, 14.084]]}, "run_times": ["melt and quench of 2 cells with the learned potential PET-MAD, 64 runs (180 atoms): 2,268 to 5,567 s each on 4 vCPUs (AMD EPYC, Intel Xeon).", "r²SCAN relaxation, 128 runs (180 atoms): 93 to 1,139 s each on 16 vCPUs (AMD EPYC, Intel Xeon).", "HSE06 single point, 4 runs (180 atoms): 490 to 1,133 s each on 16 vCPUs (AMD EPYC, Intel Xeon)."]}